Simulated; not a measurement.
{"formula": "Ca2SnI6", "space_group": "P-31m", "property": "phonon spectrum", "method": {"name": "harmonic phonons by finite displacements in r²SCAN+rVV10", "program": "The DFT code for the forces and phonopy 4.13 for the interpolation, with our own scripts for the force constants and sums", "known_error": "In our tests of r²SCAN on insulators without moments, the highest optical frequency at Γ, without any longitudinal shift, was typically 1.3% from the measured one (91 crystals) and the entropy at 298 K 1.2% (62), with nine in ten within about 6 and 4%, but one soft polar mode was 30% too low."}, "notes": ["The force constants are from frozen waves at 4 distinct wavevectors, on a superlattice that is at least 13 Å across.", "The LO–TO splitting is from Born charges and ε∞ found by perturbation theory with r²SCAN.", "The optical frequencies at Γ are without the shift of the longitudinal modes.", "The sums over the modes are given whether or not the crystal survives to each temperature, and leave out anharmonicity and thermal expansion.", "An instability between the calculated wavevectors could be missed, as could a weak one to a uniform strain.", "The Debye temperature is that of a Debye spectrum with the same mean frequency, and can lie far from the usual one, which rests on the sound waves.", "The dispersion's lines are in the reciprocal axes of the conventional cell, and run from Γ up to the wave that doubles the primitive cell. A point with * is interpolated, which is least sure for the lowest branches, and can make a real mode imaginary. At ζ = 0 the longitudinal modes have their shift for that direction.", "The values leave out spin–orbit coupling.", "The remaining notes are on the crystal's structure and ground state.", "The gap of a halide in r²SCAN+rVV10 is typically 25 to 35% too narrow, by our tests.", "With spin–orbit coupling a gap in r²SCAN+rVV10 is usually too narrow, so it needn't be nearer the real one than the gap without."], "structure": {"cell": {"a": 7.774, "c": 6.957}, "sites": [["Ca", "2c", "1/3", "2/3", 0], ["Sn", "1a", 0, 0, 0], ["I", "6k", 0.3384, 0, 0.2565]], "relaxed_in": "r²SCAN+rVV10", "starting_structure": "a calculated one from the Alexandria database"}, "values": {"has_imaginary_modes": false, "highest_frequency_cm-1": 208, "optical_frequencies_at_gamma_cm-1": [30, 40, 56, 56, 65, 65, 72, 72, 73, 73, 85, 85, 87, 88, 89, 94, 94, 95, 158, 171, 171, 186, 186, 194], "highest_longitudinal_frequency_at_gamma_cm-1": 206, "frequencies_at_zone_boundary_cm-1": {"A": [18, 18, 33, 38, 45, 62, 62, 68, 68, 69, 69, 70, 70, 80, 80, 86, 87, 89, 93, 97, 97, 158, 171, 171, 187, 187, 206], "M": [24, 27, 39, 43, 43, 44, 54, 58, 65, 67, 70, 70, 77, 82, 83, 88, 90, 90, 90, 99, 110, 161, 167, 180, 181, 200, 206], "L": [25, 32, 37, 40, 40, 43, 49, 52, 66, 69, 72, 73, 75, 82, 87, 87, 88, 89, 93, 101, 105, 161, 170, 176, 185, 195, 198]}, "dispersion_cm-1": {"(ζ, 0, 0)": {"ζ = 0": [0, 0, 0, 30, 40, 56, 57, 65, 65, 72, 73, 73, 77, 85, 85, 87, 88, 89, 94, 95, 117, 158, 171, 186, 186, 194, 201], "ζ = 1/4*": [12, 22, 31, 32, 40, 52, 54, 63, 64, 69, 72, 72, 77, 81, 84, 88, 90, 92, 94, 95, 114, 159, 169, 184, 187, 194, 204], "ζ = 1/2": [24, 27, 39, 43, 43, 44, 54, 58, 65, 67, 70, 70, 77, 82, 83, 88, 90, 90, 90, 99, 110, 161, 167, 180, 181, 200, 206]}, "(ζ, ζ, 0)": {"ζ = 0": [0, 0, 0, 30, 40, 56, 57, 65, 65, 72, 73, 73, 77, 85, 85, 87, 88, 89, 94, 95, 117, 158, 171, 186, 186, 194, 201], "ζ = 1/3*": [30, 35, 35, 39, 39, 41, 61, 61, 64, 70, 70, 71, 71, 81, 81, 89, 89, 89, 100, 100, 100, 160, 169, 169, 195, 195, 208], "ζ = 1/2": [24, 27, 39, 43, 43, 44, 54, 58, 65, 67, 70, 70, 77, 82, 83, 88, 90, 90, 90, 99, 110, 161, 167, 180, 181, 200, 206]}, "(0, 0, ζ)": {"ζ = 0": [0, 0, 0, 30, 40, 56, 56, 65, 65, 72, 72, 73, 73, 85, 85, 88, 89, 92, 94, 94, 95, 158, 171, 171, 186, 186, 206], "ζ = 1/4*": [13, 13, 23, 34, 43, 59, 59, 66, 66, 72, 72, 72, 72, 82, 82, 87, 88, 92, 93, 96, 96, 158, 171, 171, 186, 186, 206], "ζ = 1/2": [18, 18, 33, 38, 45, 62, 62, 68, 68, 69, 69, 70, 70, 80, 80, 86, 87, 89, 93, 97, 97, 158, 171, 171, 187, 187, 206]}}, "density_of_states": {"bin_width_cm-1": 20, "percent_of_modes": [1, 14, 12, 21, 25, 5, 0, 2, 9, 9, 2]}, "mean_frequency_cm-1": 92, "mean_frequency_by_element_cm-1": {"Ca": 163, "Sn": 83, "I": 71}, "debye_temperature_of_the_mean_frequency_K": 177, "widest_gap_cm-1": 41, "branch_groups": [{"branches": 21, "range_cm-1": [0, 117], "kinetic_energy_percent": {"I": 82, "Sn": 14}}, {"branches": 6, "range_cm-1": [158, 208], "kinetic_energy_percent": {"Ca": 85, "I": 12}}], "zero_point_energy_meV_per_atom": 17.2, "vibrational_free_energy_meV_per_atom": {"50 K": 15, "100 K": 5, "200 K": -29, "298 K": -74, "600 K": -260, "1000 K": -565}, "vibrational_entropy_J_per_K_mol_atoms": {"50 K": 11.5, "100 K": 24.2, "200 K": 39.9, "298 K": 49.6, "600 K": 66.8, "1000 K": 79.5}, "isochoric_heat_capacity_J_per_K_mol_atoms": {"50 K": 15.0, "100 K": 21.1, "200 K": 23.8, "298 K": 24.4, "600 K": 24.8, "1000 K": 24.9}, "isochoric_specific_heat_at_298_K_J_per_g_K": 0.229, "mean_on_site_force_constant_N_per_m": {"Ca": 68, "Sn": 57, "I": 45}, "rms_displacement_along_one_axis_at_298_K_Å": {"Ca": 0.156, "Sn": 0.158, "I": 0.159}, "rms_displacement_along_one_axis_at_0_K_Å": {"Ca": 0.059, "Sn": 0.048, "I": 0.049}, "rms_displacement_by_axis_at_298_K_Å": {"Ca": {"c": 0.184, "perpendicular to c": 0.14}, "Sn": {"c": 0.188, "perpendicular to c": 0.141}, "I": {"c": 0.159, "perpendicular to c": 0.159}}}, "ground_state": {"method": "r²SCAN+rVV10", "program": "dft", "energy_above_hull_meV_per_atom": 0, "magnetic_order": "none"}, "notes_on_the_results": {"notes": ["The zone's boundary is listed only where a wave doubles the cell. The softest mode there has 77% of its kinetic energy on I and 14% on Sn, and moves the atoms mostly perpendicular to c."]}, "run_times": {"this_property": ["r²SCAN+rVV10 single point, 9 runs (9 atoms, 48 k-points): 25 to 41 s each on 4 vCPUs (Intel Xeon), summing to 5.3 min.", "r²SCAN+rVV10 single point, 22 runs (18 atoms, 24 k-points): 13 to 49 s each on 16 vCPUs, summing to 8.1 min.", "r²SCAN DFPT permittivity and Born charges with their ground state (9 atoms, 36 k-points, further k-points of its own for the field's response): 18 s on 16 vCPUs (Intel Xeon).", "phonopy, phonon spectrum and thermal properties from given force constants (9 atoms): 3 s on 4 vCPUs (Intel Xeon).", "phonopy, phonon density of states from given force constants (9 atoms): 2 s on 4 vCPUs (Intel Xeon).", "phonopy, phonon dispersion from given force constants (9 atoms): 2 s on 4 vCPUs (Intel Xeon).", "Together these used 2.6 vCPU-hours."]}}